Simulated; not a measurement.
{"material": "amorphous Hf₅₂La₃₇Al₁₁ oxide", "nominal_atomic_percent": {"Al": 3.99, "Hf": 18.84, "La": 13.41, "O": 63.77}, "how_its_cells_were_made": "The learned potential PET-MAD-S 1.6 cooled 6 melts of about 101 atoms (starting temperature 4200 to 4500 K) at 93 to 98 K/ps, with its pressure corrected to DFT's, to 45% of their starting temperature, and then to 300 K in a few ps. VASP, in r²SCAN+rVV10 without spin, then relaxed each glass's atoms and volume at 0 K. Springs kept the hot anions from pairing. So fast a quench leaves more disorder than a real glass has, and the composition may really crystallise or unmix.", "cell": "Number 1 of 6. One cell's values scatter about the glass's.", "atoms_in_the_cell": {"Al": 4, "Hf": 19, "La": 14, "O": 65}, "structure": {"method": "A learned potential's quench, last relaxed in r²SCAN+rVV10 by our DFT code.", "cubic_cell_side_angstrom": 11.251, "positions_angstrom": {"Al": [[3.47, 5.35, 5.21], [4.33, 4.82, 9.08], [7.02, 4.36, 10.67], [2.79, 3.43, 7.6]], "Hf": [[2.43, 9.76, 2.79], [10.23, 10.84, 5.8], [9.27, 6.94, 9.48], [11.14, 9.79, 0.92], [0.4, 1.68, 7.73], [6.87, 6.59, 4.34], [7.91, 3.64, 2.19], [7.01, 5.67, 7.37], [5.46, 8.98, 1.75], [9.44, 7.67, 6.1], [0.4, 9.43, 8.94], [10.25, 1.68, 2.86], [7.94, 10.07, 3.46], [7.83, 1.82, 8.18], [1.33, 4.53, 2.21], [5.85, 7.38, 10.21], [4.3, 10.7, 4.81], [0.96, 5.79, 7.58], [3.24, 9.67, 10.87]], "La": [[9.13, 6.91, 1.78], [5.91, 2.92, 5.46], [10.11, 3.45, 10.38], [6.92, 10.03, 7.02], [9.62, 4.03, 5.94], [3.67, 8.15, 7.63], [2.15, 2.22, 4.73], [1.8, 1.7, 0.46], [1.01, 7.23, 4.32], [4.75, 5.13, 1.8], [1.5, 6.5, 10.75], [7.97, 10.33, 10.94], [4.32, 0.72, 8.58], [5.15, 1.44, 1.87]], "O": [[7.06, 0.2, 9.2], [0.65, 1.87, 9.68], [0.18, 10.92, 7.57], [9.26, 3.27, 3.77], [6.58, 2.6, 3.27], [6.18, 1.29, 7.06], [4.35, 1.43, 4.53], [3.75, 7.67, 10.01], [6.33, 10.58, 4.65], [1.01, 3.74, 7.06], [10.45, 7.29, 11.09], [1.26, 8.86, 10.79], [6.89, 8.31, 3.15], [7.37, 4.96, 5.4], [2.63, 5.8, 1.37], [3.86, 0.46, 10.89], [9.28, 9.37, 1.81], [2.59, 10.07, 8.94], [2.22, 11.25, 4.13], [8.64, 9.48, 5.42], [5.26, 5.18, 10.51], [7.4, 5.8, 9.44], [10.99, 6.11, 6.0], [10.35, 10.23, 10.33], [7.89, 8.04, 10.58], [11.12, 1.51, 5.59], [7.75, 2.94, 9.87], [9.45, 0.15, 3.91], [3.35, 2.98, 1.84], [4.92, 5.86, 4.35], [10.9, 5.51, 9.16], [8.5, 4.89, 0.41], [9.02, 6.94, 4.29], [8.97, 6.13, 7.47], [2.52, 6.44, 6.22], [4.19, 3.11, 8.72], [1.95, 10.66, 1.01], [8.82, 0.36, 6.99], [1.26, 7.65, 8.35], [4.42, 10.55, 2.69], [11.19, 5.85, 2.59], [3.24, 8.82, 4.44], [0.79, 4.02, 0.33], [3.69, 3.84, 6.09], [9.84, 2.64, 8.01], [11.01, 0.44, 1.46], [6.88, 10.7, 1.82], [5.47, 9.44, 11.05], [7.27, 5.49, 2.7], [3.5, 8.58, 1.43], [7.4, 3.63, 7.33], [9.83, 8.45, 8.24], [2.26, 4.87, 4.02], [4.48, 10.25, 6.76], [5.79, 7.12, 1.02], [11.06, 8.89, 5.64], [0.7, 8.76, 2.54], [6.31, 3.45, 0.86], [7.12, 7.45, 6.21], [2.43, 1.68, 7.3], [5.06, 5.85, 7.86], [9.19, 2.33, 1.3], [5.92, 8.43, 8.49], [2.57, 5.03, 8.74], [0.76, 2.62, 2.83]]}}, "density": {"method": "The volume that VASP's r²SCAN+rVV10 gave after the learned potential's quench.", "known_error": "It was 4% from the measured density (root mean square) in 45 oxide glasses and dense films.", "g_per_cm3": 7.56}, "thermal_conductivity": {"method": "Calculated by the harmonic theory of Allen and Feldman, in r²SCAN+rVV10 without spin, by our plane-wave PAW DFT code. That relaxed the cell's atoms again at its volume, to 0.003 eV/Å, and found its force constants by perturbation theory, at 500 eV and Γ. They were interpolated to 4×4×4 wavevectors, with the long-ranged forces of the Born charges. A mode's diffusivity sums its couplings to the others by the heat flux, and we gave that sum's delta function a Gaussian's standard deviation of 1 meV, which is four spacings of the lower half of the modes. The modes have Bose–Einstein statistics, and the structure is frozen at every temperature. Anharmonicity, the long free paths of sound waves, any electrons' heat and a film's interfaces are left out.", "known_error": "It usually reads low, and it failed its check on films. For about 55 bulk oxide glasses at room temperature, it gave a median 0.8 of the measured value, and 0.65 to 1.1 for eight in ten. About a quarter of those were measured as diffusivities, which we multiplied by our own heat capacities. For 19 oxide and nitride films the median was 0.8 too, but that range was 0.5 to 1.6, and it predicted the changes between one laboratory's films no better than assuming none. In–Zn and In–Ga–Zn oxides read 0.45 to 0.75, and no oxide of Hf or Zr could be checked. Other temperatures are nearly unchecked, and the cold values can be much lower still, as Si₃N₄'s was at 100 K.", "at_300_k_w_per_m_k": 0.779, "along_x_y_and_z_at_300_k_w_per_m_k": [0.803, 0.743, 0.791], "by_temperature_w_per_m_k": {"100 K": 0.399, "150 K": 0.546, "200 K": 0.652, "250 K": 0.727, "300 K": 0.779, "400 K": 0.842, "500 K": 0.877, "600 K": 0.897}}, "dielectric_response": {"method": "Perturbation theory in r²SCAN+rVV10 by our DFT code, on a shifted 2×2×2 mesh, with the ions' part from the harmonic modes at Γ. One soft mode can dominate that part in a cell.", "known_error": "These weren't themselves checked against measurements. In 356 oxide cells both constants were a median 2% above those of a method in VASP, whose static constant erred by about 25% against measured oxides. That one was 1.6 to 1.8 times too high for five of nine films with much La or Zr, and only 0.4 to 0.6 of the four highest measured constants, those of Nb₂O₅, SrTa₂O₆, LaLuO₃ and a bismuth borate.", "electronic_dielectric_constant": 4.12, "static_dielectric_constant": 19.0, "mean_born_charges_e": {"Al": 2.9, "Hf": 4.82, "La": 4.17, "O": -2.49}}, "run_times": ["r²SCAN+rVV10 relaxation, perturbation theory with a field and Allen–Feldman sums in our DFT code (102 atoms): 757 s on 16 vCPUs (AMD EPYC)."]}